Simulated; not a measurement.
{"formula": "Y6Co2Ru", "space_group": "Immm", "property": "magnetic ground state among collinear orders", "method": {"name": "r²SCAN", "program": "dft", "known_error": "On metals of V to Ni other than oxides and halides in our tests, it told rightly whether a magnet has a net moment or is an antiferromagnet in 82 of 96, made strong magnets' net moments 14% too large on average, and gave moments to 13 of 22 that have no magnetic order. Its competing phases and elements may have used any of our builds. Put on one zero, their energies agreed within 0.13 meV per atom in nine of ten, but about one magnetic run in fifty ended in another state."}, "notes": ["The moments are spins alone, and a site's is that within a sphere whose radius is about 0.4 of its atom's shortest bond.", "A label such as Y2 counts that element's sites, in the structure's order.", "Moments that are too large can reverse the polarisation's sign, as they do in iron.", "r²SCAN puts the magnetic metals Cr, Fe and Co too low in energy beside many of their compounds, so one that has been made can seem unstable, most of all where that element is among its competing phases.", "In our tests r²SCAN made most magnetic metals' net moments too large, a few by over half. A weak moment can be several times too large, and even a large one may not be real."], "caution": "Some of these results are doubtful; see the notes after them.", "values": {"magnetic_order": "ferrimagnetic", "kind_of_order_is_decided_in_this_method": true, "net_moment_μB_per_formula_unit": 0.56, "magnetisation_T": 0.031, "site_moments_μB": {"Y2": 0.04, "Co1": -0.76, "Co2": 1.2, "Ru1": 0.08, "Ru2": -0.07}, "spin_polarisation_at_fermi_level_percent": -4}, "structure": {"cell": {"a": 9.473, "b": 9.44, "c": 9.54}, "sites": [["Y", "8l", 0, 0.3148, 0.2698], ["Y", "8m", 0.1838, 0, 0.1693], ["Y", "8n", 0.252, 0.3272, 0], ["Co", "4g", 0, 0.164, 0], ["Co", "4i", 0, 0, 0.3891], ["Ru", "2b", 0, 0.5, 0.5], ["Ru", "2d", 0.5, 0, 0.5]], "relaxed_in": "r²SCAN", "starting_structure": "a calculated one from the Alexandria database"}, "ground_state": {"method": "r²SCAN", "program": "dft", "energy_above_hull_meV_per_atom": 75}, "notes_on_the_results": {"notes": ["By their coarse meshes of k-points, the list's energies can be several meV off.", "The polarisation is averaged over about 0.1 eV, and is negative since it favours the minority spin.", "Spins are parallel out to 3.10 Å, and opposed in all of the Co1–Co2 pairs at 4.02 Å and in all at 5.80 Å.", "This is the lowest state found from 19 collinear starts. The list's distances and energies, per Co, are from rougher runs with fewer k-points, on the structure relaxed from parallel spins. With the two compared states relaxed and with the full k-points, this state lies 17.6 meV per Co below the state whose large Co spins are parallel. The list leaves out further states, from −17.7 up."]}}